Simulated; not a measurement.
{"fragment": "H2", "formula": "H2", "covered_by": "Cl*, 8 in the cell, or 5.2 a nm²", "face": "TaSi₂(10-12)", "about": "Part of a network of reactions for the thermal atomic layer deposition of TaSi2 on itself. The slab was cut from the crystal at rev-vdW-DF2's lattice (a = 4.800, c = 6.586 Å), and is 7.6 Å thick, with its lowest 52% of atoms held and Si outermost. In rev-vdW-DF2 it had the lowest surface energy of 24 endings of 6 low-index faces that aren't polar, each in its smallest cell, at chemical potentials midway between those of the film's equilibria with its two neighbouring solids. In rev-vdW-DF2's tests of this slab with Cl, CO and an adatom, a finer k-mesh than the energies' moved an energy of adsorption by up to 0.009 eV (0.6%), a wider cell (where the site was the same) by 0.01 eV (0.7%), and more held layers by 0.06 eV (3.8%), where the percentages are of those energies' mean size.", "method": "Plane-wave PAW DFT in our DFT code. rev-vdW-DF2 made the structures and vibrations, from starts that learned potentials proposed, and r²SCAN+rVV10, optB88-vdW and RPBE are single points on those structures. optB88-vdW is close kin to rev-vdW-DF2, so their agreement shows little. RPBE has no dispersion, so it binds large fragments too weakly, to the slab and to each other. A star marks what is adsorbed. Energies are electronic, with no zero-point energy unless they say so. PET-MAD ran with D3 dispersion. The slab is Ta27Si60, with its lowest 45 atoms held, in a cell of 1.53 nm² by 25 Å, with a dipole correction. Its k-mesh is 2×2 shifted for structures and 3×3 shifted for energies, which are extrapolated from a Gaussian smearing of 0.2 eV. Each energy had a search for lower electronic states. rev-vdW-DF2's also tested for a magnet, and the other methods have spin only where it found one. In a bond or a structure the slab's atoms are marked (s) and the layer's (l), and z is from the slab's highest atom under the layer alone. Atoms count as bonded within 1.22 times the sum of their covalent radii plus 0.1 Å, and hollows of different stacking aren't told apart. Wavenumbers are with the slab held still, so by the reduced mass the stretch of a bond to one of its atoms is too low, by up to about half where that atom is much the lighter. The layer is held still too, so the stretch of a heavy atom's bond to one of its light atoms can be several times too low. The layer's copies are spectators, and whatever the equation names is added to them. Every structure has that same count, which stay whole on the slab but are arranged anew, and its energy is taken against the layer alone, as its own search arranged it, which needn't be the lowest way. What is added can squeeze the spectators into the rest of a small cell, which can cost more than on a wide face at this coverage. Only a metal atom that is added, bare or in a complex, may bond to spectators, and not if one of its ligands is their like. Any other bond to one counts as another species, and so as another step. Whether such a layer would form, or last at a process's temperature, isn't tested here.", "the_layer_alone_in_rev-vdW-DF2": {"copies_by_their_bonds": {"Cl to 1 Si and 1 Ta": 6, "Cl to 1 Si": 2}}, "known_errors": ["Against 9 binding energies of H, O and small molecules on Ru, Rh and Ir, derived from measurements, the mean absolute error was 0.33 eV (29% of the mean size) in rev-vdW-DF2, 0.49 (43%) in r²SCAN+rVV10, 0.33 (29%) in optB88-vdW and 0.29 (25%) in RPBE. In rev-vdW-DF2, all of them were too strong. RPBE's error is mostly that of NH₃ and two alkanes, which it binds too weakly or not at all. In rev-vdW-DF2, 7 differences between them of over 0.2 eV (0.61 on average) were 25% off, and 100% had the right sign. So rev-vdW-DF2 missed our pass mark (0.2 eV and 25%, with differences under 50% off and 85% right in sign). Trends between faces are barely tested. No measured case had a halogen, a precursor or a large ligand, or was on Mo or a compound.", "That check is of clean faces. Among spectators only two values were checked, water's binding among O on Ru and CO's barrier to burning among O on Rh (with 0.44 of a layer, against the measured 0.5), and the mean absolute error was 0.18 eV (20% of the mean size) in rev-vdW-DF2, 0.33 (37%) in r²SCAN+rVV10, 0.18 (21%) in optB88-vdW and 0.27 (30%) in RPBE. These are too few for a pass.", "A lower arrangement may exist. A fragment that is no step's reactant has seldom had such a start.", "Of 161 random states and tops on covered faces, a search twice as long from another seed found one lower by over 0.1 eV for 29 (18%), by 1.12 eV at most, and only a higher one for 25. It found one for 1 of the 2 that had none.", "In 14 random cases with no spin in the narrower cells, VASP's r²SCAN+rVV10 gave the saddles' heights over their two ends within 0.008 eV of this program's on average (1.0% of their mean size), and 0.04 eV at worst."], "search": "The learned potential PET-MAD relaxed 56 starts, and then 32 changes to the lowest. The starts brought the free molecule down onto the layer or into a hole in it, or took its poses from the clean face, so a lower form may lie behind a barrier. Some were set aside, as it left the surface (1 start). Another learned potential relaxed the lowest again. DFT relaxed 5 of the proposed structures.", "reaction": "H2(g) → H2*", "its_energy_eV": {"covered": {"rev-vdW-DF2": -0.07, "r²SCAN+rVV10": -0.05, "optB88-vdW": -0.09, "RPBE": 0.01, "range": "0.10 eV, of values near zero (0.04 eV without RPBE)", "signs": "too near zero to tell"}, "clean": {"rev-vdW-DF2": -0.06, "r²SCAN+rVV10": -0.05, "optB88-vdW": -0.07, "RPBE": 0.01}}, "rise_from_the_clean_face_eV": {"rev-vdW-DF2": -0.01, "r²SCAN+rVV10": 0.0, "optB88-vdW": -0.02, "RPBE": 0.0, "range": "0.02 eV, of values near zero (0.02 eV without RPBE)", "signs": "too near zero to tell"}, "entrance": {"about": "A rough estimate of what it costs to get through the layer. PET-MAD pressed the molecule through the layer onto the slab and lifted it off in several ways, and DFT relaxed only the highest point of the lowest one or two, with the height of its centre held and springs that keep its bonds from stretching far, which can raise it. A point whose layer then moved by over 0.8 Å is passed over, so the easiest way in may be lower. It lay 2.7 Å from the slab. That is no saddle, it includes any rearranging of the layer, and the factor has no entropy. The layer moved by up to 0.5 Å in that relaxation, so a point further in may lie higher.", "above_the_free_molecule_eV": {"rev-vdW-DF2": 0.16, "r²SCAN+rVV10": 0.19, "optB88-vdW": 0.09, "RPBE": 0.11, "range": "0.10 eV, 73% of their mean size (0.10 eV without RPBE)", "signs": "agree"}, "°C": [200, 300, 400], "log10_Boltzmann_factor": {"rev-vdW-DF2": [-1.7, -1.4, -1.2], "r²SCAN+rVV10": [-2.1, -1.7, -1.5], "optB88-vdW": [-1.0, -0.8, -0.7], "RPBE": [-1.2, -1.0, -0.8], "range": [1.1, 0.9, 0.8], "range_without_RPBE": [1.1, 0.9, 0.8]}}, "in_rev-vdW-DF2": {"bonded": "it lies clear of the slab", "bonded_on_the_clean_face": "no bond to the slab", "bonds_to_the_slab_Å": "none, and the nearest contact is 3.56 Å", "own_bonds_Å": {"H1–H2": 0.75}, "bader_charge_e": -0.01, "bader_charges_e": {"H1": -0.01, "H2": 0.01}, "work_function_eV": {"the_layer_alone": 4.99, "with_it": 4.99}, "wavenumbers_cm-1": "75i 84 117 151 173 4269", "to_the_nearest_spectators_Å": ["H2–Cl(l) 3.31", "H2–Cl(l) 3.64", "H2–Cl(l) 4.93"], "structure_Å": "H1 0.00 0.00 3.00; H2 0.40 0.60 2.79; Cl(l) 2.10 3.34 2.05; Cl(l) 3.15 -1.00 1.03; Cl(l) -1.32 5.01 1.41"}, "run_times": ["a search for a fragment's layers with the learned potential PET-MAD (108 atoms): 3,490 s on 16 vCPUs (AMD EPYC).", "anneals by molecular dynamics, and relaxations with a learned potential, and not DFT (95 atoms): 142 s on one shared H100.", "relaxations with a learned potential, and not DFT, 2 runs (95 to 97 atoms): 2 s each on one shared H100.", "rev-vdW-DF2 relaxation of a slab in our DFT code, 11 runs (95 to 97 atoms): 117 to 254 s each on 16 vCPUs (AMD EPYC, Intel Xeon).", "rev-vdW-DF2 single point on a slab in our DFT code, with a search for lower electronic states, 6 runs (95 to 97 atoms): 34 to 1,166 s each on 16 vCPUs (AMD EPYC, Intel Xeon).", "a search for a fragment's poses with the learned potential PET-MAD (89 atoms): 155 s on 16 vCPUs (AMD EPYC).", "a search for a fragment's poses among spectators with the learned potential PET-MAD (97 atoms): 427 s on 16 vCPUs (AMD EPYC).", "r²SCAN+rVV10 single point on a slab in our DFT code, with a search for lower electronic states, 4 runs (95 to 97 atoms): 179 to 368 s each on 16 vCPUs (AMD EPYC, Intel Xeon).", "optB88-vdW single point on a slab in our DFT code, with a search for lower electronic states, 4 runs (95 to 97 atoms): 65 to 139 s each on 16 vCPUs (AMD EPYC, Intel Xeon).", "RPBE single point on a slab in our DFT code, with a search for lower electronic states, 4 runs (95 to 97 atoms): 43 to 201 s each on 16 vCPUs (AMD EPYC, Intel Xeon).", "rev-vdW-DF2 force constants of an adsorbate by finite differences in our DFT code (97 atoms): 389 s on 16 vCPUs (AMD EPYC).", "rev-vdW-DF2 relaxation with a molecule's height held in our DFT code, with the learned potential PET-MAD choosing the steps, 2 runs (97 atoms): 221 to 248 s each on 16 vCPUs (Intel Xeon)."]}